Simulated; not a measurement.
{"formula": "BaSrGa2Si2", "space_group": "P-3m1", "property": "plasma frequency and Fermi velocity", "method": {"name": "r²SCAN", "program": "The DFT code and BoltzTraP2 26.3.1", "known_error": "In our tests on 28 metals, its plasma frequencies missed the measured ones by 13% in the median and were mostly too high, most of all in the magnets Fe and FeSn, at 1.7 and 2.6 times the measured."}, "notes": ["BoltzTraP2 interpolated the bands from 168 irreducible k-points. The sums over the Fermi surface are at 300 K, without spin–orbit coupling. The plasma frequency is Drude's, unscreened. All electrons are taken to have one mean free path λ, which isn't calculated. Correlations that make electrons heavier are left out."], "structure": {"cell": {"a": 4.197, "c": 9.944}, "sites": [["Ba", "1a", 0, 0, 0], ["Sr", "1b", 0, 0, 0.5], ["Ga", "2d", "1/3", "2/3", 0.2546], ["Si", "2d", "1/3", "2/3", 0.7343]], "relaxed_in": "r²SCAN", "starting_structure": "a calculated one from the Alexandria database"}, "values": {"plasma_frequency_eV": 3.63, "rms_fermi_velocity_1e5_m_per_s": 5.9, "resistivity_times_mean_free_path_1e-16_ohm_m2": 22.3, "lowest_plasma_frequency_eV": 2.52, "highest_plasma_frequency_eV": 4.08, "resistivity_times_mean_free_path_along_best_axis_1e-16_ohm_m2": 17.9, "resistivity_times_mean_free_path_along_worst_axis_1e-16_ohm_m2": 43.9}, "ground_state": {"method": "r²SCAN", "program": "dft", "energy_above_hull_meV_per_atom": 2, "magnetic_order": "none"}, "notes_on_the_results": {"notes": ["The plasma frequency is 4.08 eV in the ab plane and 2.52 along c, with a root mean square of 3.63. On their own k-mesh, these sums have 0.37 states per eV and atom at the Fermi level.", "The resistivity times λ is 17.9 × 10⁻¹⁶ Ω m² in the ab plane and 43.9 along c, with a harmonic mean of 22.3."]}, "run_times": {"this_property": ["r²SCAN single point with band energies, 2 runs (6 atoms, 400 k-points): 14 s (bands at 68 k-points) and 20 s (bands at 168 k-points) on 4 vCPUs (AMD EPYC).", "r²SCAN single point with band energies (6 atoms, 400 k-points, bands at 320 k-points): 11 s on 16 vCPUs (AMD EPYC).", "BoltzTraP2, band interpolation and Boltzmann transport, 2 runs (6 atoms, 3 bands): 3 s (68 irreducible k-points) and 3 s (168 irreducible k-points) on 4 vCPUs (Intel Xeon).", "Together these used 5.6 vCPU-minutes."]}}